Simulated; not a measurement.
{"formula": "EuCu4Al8", "space_group": "I4/mmm", "property": "plasma frequency and Fermi velocity", "method": {"name": "r²SCAN", "program": "The DFT code and BoltzTraP2 26.3.1", "known_error": "In our tests on 28 metals, its plasma frequencies missed the measured ones by 13% in the median and were mostly too high, most of all in the magnets Fe and FeSn, at 1.7 and 2.6 times the measured."}, "notes": ["BoltzTraP2 interpolated the bands from 2376 irreducible k-points. The sums over the Fermi surface are at 300 K, without spin–orbit coupling. The plasma frequency is Drude's, unscreened. All electrons are taken to have one mean free path λ, which isn't calculated. Correlations that make electrons heavier are left out.", "These are the figures of the magnetic order that is given, and can change much with that order.", "The remaining notes are on the crystal's structure and ground state.", "r²SCAN puts Eu's filled 4f levels too high, which narrows the gap of a compound of divalent Eu or closes it, and its volume can be 5% too small. It also binds trivalent Eu too weakly, by about 0.6 eV for each Eu atom beyond its usual error, in our test against measurement.", "r²SCAN can choose the wrong magnetic order in a metal."], "structure": {"cell": {"a": 8.793, "c": 5.109}, "sites": [["Eu", "2a", 0, 0, 0], ["Cu", "8f", 0.25, 0.25, 0.25], ["Al", "8i", 0.3482, 0, 0], ["Al", "8j", 0.2788, 0.5, 0]], "relaxed_in": "r²SCAN", "starting_structure": "a calculated one from the Materials Project"}, "values": {"plasma_frequency_eV": 3.77, "rms_fermi_velocity_1e5_m_per_s": 5.9, "resistivity_times_mean_free_path_1e-16_ohm_m2": 22.1, "lowest_plasma_frequency_eV": 3.54, "highest_plasma_frequency_eV": 4.18, "resistivity_times_mean_free_path_along_best_axis_1e-16_ohm_m2": 17.8, "resistivity_times_mean_free_path_along_worst_axis_1e-16_ohm_m2": 25.2}, "ground_state": {"method": "r²SCAN", "program": "dft", "energy_above_hull_meV_per_atom": 0, "magnetic_order": "antiferromagnetic"}, "notes_on_the_results": {"notes": ["The plasma frequency is 3.54 eV in the ab plane and 4.18 along c, with a root mean square of 3.77. On their own k-mesh, these sums have 0.24 states per eV and atom at the Fermi level.", "The resistivity times λ is 25.2 × 10⁻¹⁶ Ω m² in the ab plane and 17.8 along c, with a harmonic mean of 22.1."]}, "run_times": {"this_property": ["r²SCAN single point with band energies, 20 runs (26 atoms, 250 k-points, spin-polarised): from 32 s (bands at 30 k-points) to 2.2 min (bands at 320 k-points) on 16 vCPUs (AMD EPYC), summing to 26 min.", "BoltzTraP2, band interpolation and Boltzmann transport, 6 runs (26 atoms, 18 bands): from 5 s (30 irreducible k-points) to 66 s (2,376 irreducible k-points) on 4 vCPUs (AMD EPYC), summing to 2.0 min.", "Together these used 7.0 vCPU-hours."]}}